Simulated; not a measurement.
{"formula": "Sc2CrAlC", "space_group": "P4/mmm", "property": "optical response and colour of a metal", "method": {"name": "r²SCAN", "program": "dft", "known_error": "In our tests on 21 metals, its reflectance near 633 nm missed the measured one by 4 percentage points in the median, but by 19 to 28 in copper, TiN and AuAl₂, and in an earlier test by 38 in VN."}, "notes": ["The spectrum is that of independent particles, without local fields or spin–orbit coupling. The free electrons' damping isn't calculated, but taken as 0.1 eV. The transitions between bands are smeared by 0.1 eV, and their lifetimes, which would smooth peaks and dips, are left out.", "A reflectance is a flat surface's at normal incidence, and the colour is that of its mirror reflection in daylight. They and ε are means over polarisations. The film is free-standing and has that mean ε, and the sunlight is AM1.5G. The sphere is far smaller than the wavelength, and a value for a range is a mean over photon energy. The dip is the lowest clear local minimum from 390 to 750 nm, and its place is only rough.", "These are the figures of the magnetic order that is given, and can change much with that order. The plasma energy and colour can be far off if the moments are false.", "The lowest plasmon is taken as the first energy at which ε₁ rises through zero with an ε₂ under 2, or under 5 if that zero is sharp. The strongest peak of energy loss can lie far higher. Over 8 eV ε₁ often grazes zero, so the plasmon can be many eV wide, and another zero could have counted. Its energy hasn't been tested against measurement.", "The remaining notes are on the crystal's structure and ground state.", "r²SCAN puts the magnetic metals Cr, Fe and Co too low in energy beside many of their compounds, so one that has been made can seem unstable, most of all where that element is among its competing phases.", "r²SCAN can give a metal moments that are too large, or that the real one lacks, and can choose the wrong order."], "values": {"unscreened_plasma_energy_of_free_electrons_eV": 2.3, "least_unscreened_plasma_energy_over_polarisations_eV": 2.07, "polarisation_of_plasmon_and_onset": "across c", "lowest_plasmon_eV": 14.5, "interband_onset_eV": null, "reflectance_percent": {"450 nm": 44, "550 nm": 43, "633 nm": 50, "650 nm": 51}, "permittivity_at_633_nm": {"ε1": 1.1, "ε2": 16}, "dip_in_reflectance": {"wavelength_nm": 500, "reflectance_percent": 41}, "interband_ε2": {"0.5 eV": 26, "0.75 eV": 19, "1 eV": 28, "1.25 eV": 33, "1.5 eV": 23, "2 eV": 16, "3 eV": 12, "5 eV": 7.7}, "colour_CIELAB": {"L*": 73, "a*": 5, "b*": 1, "C*": 5}, "sunlight_absorbed_by_an_opaque_piece_percent": 49, "daylight_through_a_10_nm_film_percent": 32, "width_of_hyperbolic_range_eV": 0.0, "absorption_of_a_small_sphere_in_water_um2_per_um3": {"400 to 700 nm": 16, "700 to 1350 nm": 5.1}, "mean_interband_ε2_from_800_to_2500_nm": 25}, "structure": {"cell": {"a": 4.504, "c": 3.975}, "sites": [["Sc", "2e", 0, 0.5, 0.5], ["Cr", "1a", 0, 0, 0], ["Al", "1c", 0.5, 0.5, 0], ["C", "1b", 0, 0, 0.5]], "relaxed_in": "r²SCAN", "starting_structure": "a calculated one from the Alexandria database"}, "ground_state": {"method": "r²SCAN", "program": "dft", "energy_above_hull_meV_per_atom": 72, "magnetic_order": "antiferromagnetic"}, "notes_on_the_results": {"notes": ["The free electrons' plasma energy is 2.30 eV (2.4 across c and 2.1 along c). The plasmon is given for light polarised across c, where the crystal conducts best. That polarisation's ε₁ first rises through zero at 0.66 eV, but with an ε₂ of 21 that is too damped to count as a plasmon. The lowest zero that is sharp, or has little loss, is the plasmon at 14.50 eV.", "Up to 8 eV, the mean ε₂ of the transitions between bands has a local peak of 37 at 1.2 eV. For light polarised across c, the ε₂ of the transitions between bands is already over 1 at 0.3 eV, the lowest energy that is looked at, so no onset is given. A clear window, in which it stays under 1 just above the plasmon, is looked for only where the plasmon lies under 5 eV.", "At 633 nm, by axis, ε is 3.2 + 17i across c and −3.1 + 14i along c. Depending on the polarisation, it reflects 48% across c and 53% along c, a contrast of 5 points.", "The absorption of a small sphere of it in water has no strong, clear peak between 0.5 and 5 eV, but rises to 66 μm² per μm³ by 5 eV. The sphere's plasmon needs ε₁ near −3.5 and a small ε₂.", "From 1.41 eV to 2.11 eV, ε₁ is negative for one polarisation and positive for another, and that is the widest of several such stretches. But to count as hyperbolic it has to be larger in size than ε₂ in both, and no such range is 0.05 eV wide. Within that stretch it comes nearest at 1.71 eV, where ε is 4.9 + 18i across c and −6.5 + 23i along c."]}, "run_times": {"this_property": ["r²SCAN single point with independent-particle optics (10 atoms, 8×8×8 k-mesh, 124 bands, k·p interpolation between the k-points, spin-polarised): 5.0 min on 4 vCPUs (Intel Xeon)."]}}